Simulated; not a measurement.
{"formula": "TmFe5P3", "space_group": "Pnma", "property": "relaxed structure and formation energy", "method": {"name": "r²SCAN", "program": "our DFT code", "known_error": "On magnetic metals in our tests, it missed measured formation enthalpies by 0.08 eV per atom and volumes by 2% on average. Its competing phases and elements may have used any of our builds. Put on one zero, their energies agreed within 0.13 meV per atom in nine of ten, but about one magnetic run in fifty ended in another state."}, "notes": ["A learned potential took the relaxation's first steps, and DFT finished it. No distortion of lower symmetry was looked for, except any that an order of spins or orbitals brings, so the crystal may be unstable against one.", "The hull is built from a list of measured and predicted phases of these elements, in the same method. Most of those were relaxed by a learned potential and then loosely by DFT, which in a few left the potential's cell as it was.", "The states at the Fermi level are averaged over about 0.1 eV.", "A label such as Fe1 counts that element's sites, in the structure's order.", "Our list of phases has no other structure of this formula, so none was compared.", "Tm is calculated as trivalent, with its 4f electrons held in the core, so their moment and levels are left out. Its PAW file is pslibrary's, regenerated with an added f projector that was set by agreement with VASP.", "Holding 4f in the core leaves false steps in formation energy from one lanthanide to the next. The energy above the hull mostly cancels these steps. r²SCAN puts the magnetic metals Cr, Fe and Co too low in energy beside many of their compounds, so one that has been made can seem unstable, most of all where that element is among its competing phases. In our tests, the formation energies of CoSb, Co₂P, Zr₂Co, HfCo₂, FeGe, FeSi and Cr₃Si lay about 0.1 to 0.2 eV per atom above measured ones, but those of Pt's alloys with Cr or Fe (CrPt₃, FePt, FePt₃ and Fe₃Pt) lay about as far below. A frozen 4f shell overstates the lanthanides' contraction.", "r²SCAN can give a metal moments that are too large, or that the real one lacks, and can choose the wrong order."], "structure": {"cell": {"a": 12.233, "b": 3.598, "c": 10.688}, "sites": [["Tm", "4c", 0.2079, 0.25, 0.0865], ["Fe", "4c", 0.1833, 0.25, 0.7888], ["Fe", "4c", 0.1904, 0.25, 0.3799], ["Fe", "4c", 0.4348, 0.25, 0.963], ["Fe", "4c", 0.4763, 0.25, 0.2203], ["Fe", "4c", 0.4958, 0.25, 0.5891], ["P", "4c", 0.1169, 0.25, 0.5877], ["P", "4c", 0.3781, 0.25, 0.761], ["P", "4c", 0.3793, 0.25, 0.4126]], "relaxed_in": "r²SCAN", "before_relaxation": {"source": "a calculated one from the Materials Project", "space_group": "Pnma", "cell": {"a": 11.742, "b": 3.631, "c": 10.224}, "sites": [["Tm", "4c", 0.2048, 0.25, 0.0813], ["Fe", "4c", 0.1763, 0.25, 0.7806], ["Fe", "4c", 0.2001, 0.25, 0.3773], ["Fe", "4c", 0.4328, 0.25, 0.9633], ["Fe", "4c", 0.4876, 0.25, 0.2069], ["Fe", "4c", 0.4899, 0.25, 0.5945], ["P", "4c", 0.1136, 0.25, 0.5787], ["P", "4c", 0.3705, 0.25, 0.7658], ["P", "4c", 0.3946, 0.25, 0.3992]]}}, "values": {"formation_energy_eV_per_atom": -0.633, "energy_above_hull_meV_per_atom": 8, "band_gap_eV": 0.0, "states_at_fermi_level_per_eV_per_atom": 0.46, "unenhanced_sommerfeld_coefficient_mJ_per_K2_per_mol_of_atoms": 1.08, "density_g_per_cm3": 7.64, "volume_Å3_per_atom": 13.07, "magnetic_order_without_4f_moments": "antiferromagnetic", "kind_of_order_is_decided_in_this_method": true, "net_moment_without_4f_moments_μB_per_formula_unit": 0.0, "dimensions_of_bonding": 3, "is_polar": false, "nearest_neighbours_Å": {"Fe–P": 2.27, "Tm–P": 2.8}, "neighbours": {"Tm": "6 P at 2.80 Å, 12 Fe at 3.07 to 3.58 Å and 2 Tm at 3.60 Å [TmP₆ trigonal prism]", "Fe1, Fe2 and Fe5": "4 P at 2.30 to 2.40 Å, 5 Fe at 2.52 to 2.83 Å and 3 Tm at 3.07 to 3.20 Å [FeP₄ tetrahedron, angles 99 to 116°]", "Fe3": "4 P (1 at 2.27, 1 at 2.29 and 2 at 2.33 Å), 7 Fe at 2.52 to 2.87 Å and 1 Tm at 3.07 Å [FeP₄ tetrahedron, angles 94 to 118°]", "Fe4": "5 P (1 at 2.37, 2 at 2.54 and 2 at 2.56 Å) and 8 Fe at 2.74 to 2.87 Å", "P1 and P2": "7 Fe at 2.27 to 2.56 Å and 2 Tm at 2.80 Å", "P3": "7 Fe (1 at 2.34, 5 at 2.36 and 1 at 2.37 Å) and 2 Tm at 2.80 Å"}, "lowest_mixture_of_other_formulas": [{"formula": "Fe3P", "space_group": "I-4", "share_of_atoms": 0.667, "formation_energy_eV_per_atom": -0.264, "structure_is_from": "the Materials Project"}, {"formula": "TmP", "space_group": "Fm-3m", "share_of_atoms": 0.222, "formation_energy_eV_per_atom": -1.869, "structure_is_from": "the Materials Project"}, {"formula": "FeP", "space_group": "Pnma", "share_of_atoms": 0.111, "formation_energy_eV_per_atom": -0.45, "structure_is_from": "the Materials Project"}], "energy_above_that_mixture_meV_per_atom": 8}, "notes_on_the_results": {"notes": ["Through its 6 P, Tm shares faces with 2 Tm, edges with 12 Fe, and corners with 18 Fe. Through their 4 P, Fe1, Fe2 and Fe5 each share edges with 3 Tm and 5 Fe, and corners with 2 Tm and 14 Fe (Fe–P–Fe 98 to 142°). Through its 4 P, Fe3 shares edges with 1 Tm and 7 Fe, and corners with 6 Tm and 10 Fe (Fe–P–Fe 98 to 138°). Through its 5 P, Fe4 shares edges with 2 Tm and 10 Fe, and corners with 6 Tm and 10 Fe (Fe–P–Fe 111 to 138°).", "The formation energy is relative to hcp Tm (taken without spin, though weak 5d moments would lower that metal by about 25 meV per atom in r²SCAN with 4f frozen), ferromagnetic bcc Fe and black P (measured enthalpies usually start from red P or else from white P, which lies higher).", "The relaxed crystal is itself among the listed phases, one from the Materials Project, and the Materials Project or the COD lists a sample in its space group."]}, "run_times": {"relaxation_and_ground_state": ["The learned potential PET-OMat, first guess at the structure, which DFT may not use (36 atoms): 16 s on 4 vCPUs (AMD EPYC).", "Our DFT code, r²SCAN single point (36 atoms, 24 k-points, spin-polarised): 96 s on 4 vCPUs (AMD EPYC).", "Our DFT code, r²SCAN single point, 106 runs: from 13 s (36 atoms, 108 k-points, light settings) to 5.2 min (36 atoms, 108 k-points, spin-polarised, light settings) on 16 vCPUs (AMD EPYC), summing to 2.4 h.", "Our DFT code, r²SCAN relaxation, 13 runs (36 atoms): from 38 s (108 k-points, 7 steps) to 9.0 min (108 k-points, spin-polarised, 14 steps) on 16 vCPUs (AMD EPYC), summing to 39 min.", "Our DFT code, r²SCAN single point, with its SCF unconverged, 3 runs (36 atoms, 108 k-points, spin-polarised, light settings): 11 min each on 16 vCPUs (AMD EPYC), summing to 33 min.", "Our DFT code, r²SCAN single point, 5 runs (36 atoms, 108 k-points, spin-polarised, light settings): 11 to 17 min each on 32 vCPUs, summing to 70 min.", "Our DFT code, r²SCAN single point with band energies (36 atoms, 180 k-points, bands at 164 k-points, spin-polarised): 2.4 min on 16 vCPUs (AMD EPYC).", "Together these used 95 vCPU-hours."]}}